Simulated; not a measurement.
{"formula": "SrAgGaF6", "space_group": "P-31c", "property": "large polarons", "method": {"name": "r²SCAN, by Fröhlich's model and Feynman's solution of it, from the band masses, the Born charges and the vibrations at Γ", "program": "dft", "known_error": "In our tests on six simple semiconductors and halides, the electrons' coupling lay within 20% of the value that follows from measurements in five (listed by Devreese, arXiv:cond-mat/0004497) and was half of it in CuCl (whose measured phonon we took from memory), and holes, edges of d or f bands and compounds of Pb, Bi or Po weren't tested."}, "notes": ["The remaining notes are on the crystal's structure and ground state.", "r²SCAN puts Cu's and Ag's filled d levels too high, so such a compound's gap is typically 1 to 2 eV too narrow, and can close."], "values": {"electron_frohlich_coupling": null, "electron_polaron_binding_meV": null, "electron_polaron_mass_m_e": null, "hole_frohlich_coupling": null, "hole_polaron_binding_meV": null, "hole_polaron_mass_m_e": null, "mean_longitudinal_polar_phonon_meV": null}, "structure": {"cell": {"a": 5.975, "c": 8.471}, "sites": [["Ag", "2b", 0, 0, 0], ["Sr", "2c", "1/3", "2/3", 0.25], ["Ga", "2d", "2/3", "1/3", 0.25], ["F", "12i", 0.0683, 0.4009, 0.6272]], "relaxed_in": "r²SCAN", "starting_structure": "a calculated one from the Alexandria database"}, "ground_state": {"method": "r²SCAN", "program": "dft", "energy_above_hull_meV_per_atom": 68, "magnetic_order": "none"}, "notes_on_the_results": {"notes": ["A vibration at Γ is imaginary, at 50i cm⁻¹, so the crystal would distort. That vibration's kinetic energy is 52% F, 24% Sr, 13% Ag and 11% Ga. The model can't be solved with that vibration. ε∞, which doesn't depend on the vibrations, is 2.34."]}, "run_times": {"this_property": ["r²SCAN DFPT Γ-point phonons, permittivity and Born charges with their ground state (18 atoms, 48 k-points, further k-points of its own for the field's response): 69 s on 16 vCPUs (Intel Xeon).", "r²SCAN single point with band energies (18 atoms, 48 k-points, bands at 56 k-points): 11 s on 16 vCPUs (Intel Xeon).", "r²SCAN single point with band energies, 3 runs (18 atoms, 48 k-points): from 11 s to 16 s (both of those: bands at 18 k-points) on 4 vCPUs (Intel Xeon), summing to 40 s.", "Together these used 24 vCPU-minutes."]}}